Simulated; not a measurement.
{"material": "amorphous SiO₂/largely crystalline HfO₂ with an oxide layer of 50% B and 50% Zr", "family": "dipole layers between amorphous silica and largely crystalline hafnia", "design": {"dopant": "B", "codopant": "Zr", "share": 50}, "added_cations_1e14_per_cm2": {"B": 3.63, "Zr": 3.63}, "method": "Learned potentials made this structure. NEP89 quenched the two films, and PET-MAD relaxed them, and then, with every mass set to 25 u, melted the middle of the stack at 5000 K, held it at 3200 K for 4.5 ps, cooled it to 1400 K in 9 ps and then to 100 K, and relaxed it. r²SCAN at 500 eV (PAW, Γ point, dipole correction) then relaxed it for up to 12 steps, towards 0.12 eV/Å. Atoms tagged 0 stayed where the potentials put them, and those tagged 2 moved as one body. The undoped stacks' and crystalline oxides' values were calculated beforehand in the DFT code, with the same PAW files. A threshold shift is the vacuum step of a blank, which is the same stack with a layer of HfO₂, less this stack's.", "check_against_measurements": "This method missed its check: for six elements, differences between mean shifts were 0.32 V off, where 0.25 was allowed and predicting no change gives 0.44. That supports a large change's direction, and not its size. The other quantities are unchecked. No measured shift was compared for B. No measured shift was compared for Zr.", "limits": "There is no silicon channel, gate metal or fixed charge, and the layer was put at the interface by hand. The potentials have no explicit long-range electrostatics. PET-MAD's energies favour large dipoles more than r²SCAN's do, so it probably exaggerates differences between layers. The slab's free faces can set its gap. The melt's height is fixed by an assumed volume for each oxide, which the added thickness mostly repeats.", "note": "This is one small glass. Its step scatters from glass to glass by 0.6 to 1.2 V, depending on the layer, so only the mean of many is a prediction. A state's shares are as the DFT code divides it among the atoms, and another division would give other shares.", "zero_of_the_shifts": "The blank only adds HfO₂ to HfO₂, which should shift nothing, yet its vacuum step lies 0.26 ± 0.05 V from that of the stack with no layer, for an unknown cause. So the zero of these shifts is unsure by about that much, and those from the blank were mostly more negative than the measured ones. This layer's mean shift is negative from the blank and positive from the stack with no layer, so the calculation doesn't show which way it moves a threshold.", "threshold_shift_of_all_cells_V": {"mean": -0.126, "standard_error": 0.064, "cells": 127, "mean_from_the_stack_with_no_layer": 0.138}, "r2SCAN": {"vacuum_step_hafnia_less_silica_eV": -1.264, "slab_gap_eV": 4.375, "highest_filled_state_shares": {"O": 0.95, "Si": 0.0, "Hf": 0.02, "B": 0.01, "Zr": 0.01}, "lowest_empty_state_shares": {"O": 0.38, "Si": 0.0, "Hf": 0.44, "B": 0.0, "Zr": 0.17}, "threshold_shift_V": -0.438, "largest_force_left_eV_per_angstrom": 0.099, "dopants": {"B": {"effective_coordination_number": 2.98, "oxygen_bond_angstrom": 1.369, "share_of_its_oxygens_on_Si": 0.58, "share_of_its_oxygens_on_Hf": 0.25}, "Zr": {"effective_coordination_number": 4.82, "oxygen_bond_angstrom": 2.056, "share_of_its_oxygens_on_Si": 0.37, "share_of_its_oxygens_on_Hf": 0.58}}, "Si_O_Si_bridges": 41, "oxygens_on_one_Si": 14, "O_O_bonds": 0}, "structure_from_the_learned_potentials": {"cell_angstrom": [10.5, 10.5, 29.0], "elements": "O O O O O Si Si Si Si O Si Si O O O O O O O O Si Si O O Si Si O O O O Si O O Si Si O O Si O O Si Si Si Si O Si O O O O O O Si Si O O O Si O O O O O Si O O O O O Si O O Hf O Hf Hf Hf Hf O O O O O O O O O O O Hf O O O O O O O O O O O O O O Hf Hf Hf O O O O O Hf Hf Hf O O O O O Hf Hf Hf Hf Hf Hf O Hf O Hf Hf O O O O O Hf Hf O O Hf O O O B Zr B O O O O B O O O O Zr O O Zr B O O Zr O O", "tags": "0110100111100100111001010110001111000011111110111000011100000000001110012211112111212112212221211212122112122121212112121221222211221111212221121111111111111111111111", "positions_angstrom": [[1.5, 6.109, 8.687], [10.472, 1.418, 11.634], [9.596, 9.213, 11.857], [9.453, 1.032, 5.36], [2.014, 7.688, 12.065], [4.208, 8.184, 6.365], [9.647, 2.476, 6.155], [9.28, 6.042, 11.223], [2.188, 8.892, 10.98], [3.69, 9.299, 10.503], [7.109, 4.311, 9.671], [3.072, 6.487, 8.553], [7.533, 4.379, 8.056], [8.334, 1.916, 14.388], [8.498, 3.562, 5.741], [2.8, 2.696, 7.679], [2.116, 1.534, 9.913], [0.115, 5.403, 11.885], [5.092, 6.691, 12.26], [9.347, 2.106, 7.718], [7.524, 4.675, 6.47], [9.934, 5.159, 15.467], [7.769, 8.031, 7.798], [2.2, 2.405, 12.407], [6.704, 9.218, 7.828], [0.404, 7.287, 8.971], [8.617, 7.075, 12.293], [3.265, 4.152, 5.594], [8.193, 6.123, 6.085], [9.105, 8.671, 5.558], [1.562, 1.294, 11.421], [3.751, 3.615, 14.144], [9.079, 0.347, 9.844], [6.029, 2.068, 11.332], [9.963, 10.041, 5.871], [0.976, 9.902, 5.352], [5.645, 8.907, 6.643], [2.952, 1.328, 8.543], [5.735, 0.501, 11.05], [1.79, 10.237, 11.792], [4.565, 5.772, 11.052], [4.937, 6.754, 13.894], [9.352, 0.261, 11.431], [3.534, 3.302, 12.606], [9.735, 6.939, 9.983], [2.338, 2.895, 6.122], [8.121, 0.707, 12.341], [3.679, 6.636, 10.036], [5.722, 5.062, 10.181], [3.351, 7.867, 7.718], [0.69, 3.065, 5.99], [9.98, 10.101, 7.493], [4.397, 5.188, 6.233], [4.925, 10.157, 9.932], [5.916, 9.103, 9.237], [3.321, 4.83, 11.82], [5.934, 4.643, 6.03], [2.359, 10.478, 5.967], [3.961, 5.355, 7.801], [3.424, 9.337, 5.545], [2.252, 0.192, 7.599], [2.692, 1.472, 5.372], [4.458, 0.77, 8.807], [8.807, 7.499, 6.691], [10.143, 7.243, 7.555], [4.354, 6.725, 5.618], [1.269, 8.52, 9.655], [8.267, 4.924, 10.627], [6.841, 2.752, 10.086], [9.003, 0.622, 8.275], [7.481, 0.161, 7.845], [3.419, 6.214, 14.267], [3.972, 5.027, 23.22], [5.122, 3.276, 23.644], [8.144, 8.542, 19.56], [5.731, 3.297, 18.361], [0.316, 6.798, 18.257], [0.392, 10.279, 18.231], [10.372, 3.285, 23.648], [1.7, 10.251, 20.021], [1.601, 8.549, 18.046], [8.479, 5.321, 14.694], [2.68, 3.283, 23.595], [2.1, 3.23, 16.382], [5.443, 5.027, 21.83], [9.348, 3.233, 20.089], [9.385, 6.867, 19.757], [5.442, 8.529, 21.828], [10.369, 10.284, 23.643], [5.85, 10.449, 17.877], [7.927, 10.283, 23.594], [7.969, 8.532, 21.636], [5.443, 1.53, 21.825], [10.121, 4.907, 18.453], [2.678, 10.28, 23.591], [6.879, 10.384, 19.854], [4.796, 9.681, 16.384], [2.722, 1.535, 21.636], [1.7, 3.352, 19.738], [2.72, 8.534, 21.631], [1.775, 1.304, 18.036], [5.12, 10.279, 23.641], [5.117, 6.777, 23.643], [10.07, 6.557, 16.336], [5.867, 6.624, 17.993], [1.308, 10.285, 22.118], [3.13, 1.455, 19.441], [7.971, 5.031, 21.639], [10.368, 6.782, 23.644], [9.506, 8.504, 17.914], [7.926, 6.786, 23.594], [7.084, 4.931, 18.075], [6.561, 3.279, 22.119], [8.382, 1.615, 19.611], [1.311, 3.286, 22.12], [4.193, 3.415, 19.685], [6.85, 6.776, 19.956], [7.972, 1.535, 21.637], [6.836, 3.207, 20.029], [7.93, 3.283, 23.595], [2.996, 5.079, 19.483], [3.97, 8.528, 23.217], [9.22, 8.532, 23.222], [8.456, 4.981, 19.622], [6.557, 6.779, 22.119], [9.224, 5.032, 23.223], [2.676, 6.784, 23.587], [3.976, 1.529, 23.219], [1.652, 6.727, 19.994], [0.728, 3.27, 17.84], [6.559, 10.28, 22.118], [0.192, 8.534, 21.832], [4.194, 6.797, 19.268], [7.218, 1.813, 17.802], [4.192, 10.04, 19.24], [6.743, 8.484, 18.064], [9.224, 1.534, 23.223], [2.947, 8.507, 19.54], [0.194, 1.538, 21.832], [2.721, 5.029, 21.634], [1.306, 6.783, 22.115], [9.441, 10.298, 19.665], [8.925, 8.577, 14.078], [0.192, 5.033, 21.83], [7.344, 6.003, 15.055], [1.737, 5.932, 12.879], [7.757, 1.711, 13.202], [6.139, 5.769, 14.418], [7.461, 10.275, 16.317], [2.003, 5.417, 17.713], [4.579, 2.741, 11.527], [9.032, 8.314, 12.754], [7.338, 6.938, 16.076], [6.695, 2.446, 12.766], [4.624, 4.724, 17.338], [9.82, 1.732, 18.002], [8.614, 8.625, 16.04], [4.58, 7.33, 16.584], [0.852, 5.272, 14.576], [8.73, 1.404, 16.236], [4.791, 8.455, 15.823], [10.049, 10.368, 16.252], [9.893, 3.68, 16.177], [3.149, 4.713, 15.892], [5.055, 8.273, 14.458], [4.647, 1.625, 17.977]]}, "structure_after_r2SCAN": {"cell_angstrom": [10.5, 10.5, 29.0], "elements": "O O O O O Si Si Si Si O Si Si O O O O O O O O Si Si O O Si Si O O O O Si O O Si Si O O Si O O Si Si Si Si O Si O O O O O O Si Si O O O Si O O O O O Si O O O O O Si O O Hf O Hf Hf Hf Hf O O O O O O O O O O O Hf O O O O O O O O O O O O O O Hf Hf Hf O O O O O Hf Hf Hf O O O O O Hf Hf Hf Hf Hf Hf O Hf O Hf Hf O O O O O Hf Hf O O Hf O O O B Zr B O O O O B O O O O Zr O O Zr B O O Zr O O", "tags": "0110100111100100111001010110001111000011111110111000011100000000001110012211112111212112212221211212122112122121212112121221222211221111212221121111111111111111111111", "positions_angstrom": [[1.5, 6.109, 8.687], [10.514, 1.382, 11.646], [9.68, 9.133, 11.694], [9.453, 1.032, 5.36], [2.054, 7.688, 12.061], [4.208, 8.184, 6.365], [9.647, 2.476, 6.155], [9.374, 5.936, 11.166], [2.196, 8.895, 10.984], [3.69, 9.276, 10.47], [7.159, 4.253, 9.655], [3.072, 6.487, 8.553], [7.533, 4.379, 8.056], [8.618, 2.054, 14.177], [8.498, 3.562, 5.741], [2.8, 2.696, 7.679], [2.126, 1.532, 9.917], [0.277, 5.317, 11.689], [5.233, 6.682, 12.136], [9.347, 2.106, 7.718], [7.524, 4.675, 6.47], [10.117, 5.093, 15.369], [7.769, 8.031, 7.798], [2.265, 2.428, 12.398], [6.704, 9.218, 7.828], [0.401, 7.281, 8.97], [8.793, 6.968, 12.285], [3.265, 4.152, 5.594], [8.193, 6.123, 6.085], [9.105, 8.671, 5.558], [1.605, 1.299, 11.438], [4.003, 3.582, 14.061], [9.096, 0.381, 9.839], [6.1, 1.996, 11.271], [9.963, 10.041, 5.871], [0.976, 9.902, 5.352], [5.645, 8.907, 6.643], [2.952, 1.328, 8.543], [5.796, 0.429, 11.023], [1.859, 10.249, 11.813], [4.642, 5.741, 10.982], [5.124, 6.763, 13.76], [9.412, 0.207, 11.406], [3.655, 3.254, 12.561], [9.701, 6.875, 9.919], [2.338, 2.895, 6.122], [8.193, 0.576, 12.367], [3.698, 6.608, 10.028], [5.772, 5.01, 10.113], [3.351, 7.867, 7.718], [0.69, 3.065, 5.99], [9.98, 10.101, 7.493], [4.397, 5.188, 6.233], [4.928, 10.134, 9.913], [5.906, 9.07, 9.219], [3.452, 4.779, 11.77], [5.934, 4.643, 6.03], [2.359, 10.478, 5.967], [3.961, 5.355, 7.801], [3.424, 9.337, 5.545], [2.252, 0.192, 7.599], [2.692, 1.472, 5.372], [4.458, 0.77, 8.807], [8.807, 7.499, 6.691], [10.143, 7.243, 7.555], [4.354, 6.725, 5.618], [1.253, 8.514, 9.674], [8.318, 4.824, 10.635], [6.886, 2.686, 10.017], [9.003, 0.622, 8.275], [7.481, 0.161, 7.845], [3.619, 6.216, 14.17], [4.658, 5.072, 22.95], [5.808, 3.32, 23.375], [8.792, 8.582, 19.31], [6.321, 3.349, 18.155], [0.942, 6.892, 17.953], [0.965, 10.29, 17.945], [11.058, 3.33, 23.379], [2.324, 10.277, 19.75], [2.211, 8.621, 17.756], [8.643, 5.198, 14.622], [3.366, 3.328, 23.326], [2.433, 3.472, 16.379], [6.128, 5.072, 21.561], [10.028, 3.227, 19.586], [10.023, 6.929, 19.497], [6.127, 8.573, 21.558], [11.054, 10.329, 23.374], [6.398, 10.514, 17.613], [8.612, 10.328, 23.324], [8.654, 8.577, 21.367], [6.129, 1.575, 21.556], [10.828, 5.016, 18.248], [3.363, 10.325, 23.321], [7.492, 10.429, 19.587], [5.287, 9.743, 16.175], [3.407, 1.58, 21.366], [2.328, 3.402, 19.505], [3.405, 8.579, 21.362], [2.308, 1.346, 17.811], [5.805, 10.324, 23.371], [5.802, 6.822, 23.374], [10.322, 6.507, 16.203], [6.444, 6.698, 17.778], [1.993, 10.33, 21.848], [3.712, 1.511, 19.174], [8.656, 5.076, 21.369], [11.054, 6.826, 23.375], [10.11, 8.574, 17.658], [8.611, 6.83, 23.324], [7.665, 4.999, 17.833], [7.246, 3.324, 21.849], [8.941, 1.582, 19.327], [1.996, 3.33, 21.85], [4.817, 3.452, 19.484], [7.505, 6.83, 19.686], [8.658, 1.579, 21.368], [7.51, 3.254, 19.769], [8.615, 3.328, 23.326], [3.622, 5.159, 19.179], [4.655, 8.573, 22.947], [9.906, 8.577, 22.952], [9.089, 5.052, 19.339], [7.242, 6.824, 21.85], [9.909, 5.076, 22.953], [3.361, 6.829, 23.317], [4.661, 1.574, 22.95], [2.278, 6.793, 19.732], [1.068, 3.199, 17.822], [7.244, 10.325, 21.849], [0.877, 8.579, 21.562], [4.842, 6.858, 19.122], [7.757, 1.846, 17.555], [4.809, 10.087, 18.988], [7.403, 8.54, 17.774], [9.909, 1.579, 22.953], [3.556, 8.551, 19.264], [0.879, 1.583, 21.562], [3.406, 5.074, 21.364], [1.991, 6.828, 21.846], [10.069, 10.301, 19.462], [9.314, 8.512, 13.963], [0.877, 5.078, 21.56], [7.561, 5.989, 14.888], [1.835, 5.874, 12.767], [7.911, 1.702, 13.105], [6.318, 5.762, 14.299], [7.93, 10.345, 16.042], [2.697, 5.794, 17.427], [4.643, 2.646, 11.462], [9.251, 8.224, 12.648], [7.632, 6.994, 15.824], [6.826, 2.403, 12.665], [5.133, 4.801, 17.254], [10.318, 1.586, 17.733], [9.014, 8.635, 15.899], [5.019, 7.411, 16.476], [0.927, 5.19, 14.367], [9.236, 1.431, 15.936], [5.178, 8.503, 15.66], [10.522, 10.369, 15.94], [10.143, 3.624, 16.116], [3.633, 4.804, 15.806], [5.282, 8.286, 14.282], [5.205, 1.697, 17.717]]}, "run_times": ["melt and quench of 2 cells with the learned potential PET-MAD, 64 runs (166 atoms): 2,030 to 6,661 s each on 4 vCPUs (AMD EPYC, Intel Xeon).", "r²SCAN relaxation, 127 runs (166 atoms): 93 to 760 s each on 16 vCPUs (AMD EPYC, Intel Xeon).", "HSE06 single point, 4 runs (166 atoms): 392 to 608 s each on 16 vCPUs (AMD EPYC)."]}